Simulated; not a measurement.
{"formula": "CaLaN", "space_group": "P3m1", "property": "plasma frequency and Fermi velocity", "method": {"name": "r²SCAN+rVV10", "program": "The DFT code and BoltzTraP2 26.3.1", "known_error": "In our tests on 28 metals, its plasma frequencies missed the measured ones by 13% in the median and were mostly too high, most of all in the magnets Fe and FeSn, at 1.7 and 2.6 times the measured."}, "notes": ["BoltzTraP2 interpolated the bands from 330 irreducible k-points. The sums over the Fermi surface are at 300 K, without spin–orbit coupling. The plasma frequency is Drude's, unscreened. All electrons are taken to have one mean free path λ, which isn't calculated. Correlations that make electrons heavier are left out."], "caution": "The crystal's structure or ground state is in some doubt; see the notes after the results.", "values": {"plasma_frequency_eV": 1.77, "rms_fermi_velocity_1e5_m_per_s": 2.14, "resistivity_times_mean_free_path_1e-16_ohm_m2": 37.8, "lowest_plasma_frequency_eV": 1.76, "highest_plasma_frequency_eV": 1.77, "resistivity_times_mean_free_path_along_best_axis_1e-16_ohm_m2": 35.5, "resistivity_times_mean_free_path_along_worst_axis_1e-16_ohm_m2": 39.1}, "structure": {"cell": {"a": 3.606, "c": 6.44}, "sites": [["Ca", "1a", 0, 0, 0], ["La", "1b", "1/3", "2/3", 0.4321], ["N", "1c", "2/3", "1/3", 0.2276]], "relaxed_in": "r²SCAN+rVV10", "starting_structure": "a calculated one from the Alexandria database"}, "ground_state": {"method": "r²SCAN+rVV10", "program": "dft", "energy_above_hull_meV_per_atom": 106, "magnetic_order": "none"}, "notes_on_the_results": {"notes": ["The plasma frequency is 1.77 eV in the ab plane and 1.76 along c, with a root mean square of 1.77. On their own k-mesh, these sums have 0.63 states per eV and atom at the Fermi level.", "The resistivity times λ is 39.1 × 10⁻¹⁶ Ω m² in the ab plane and 35.5 along c, with a harmonic mean of 37.8.", "The remaining notes are on the crystal's structure and ground state.", "Another structure of this formula, one from Alexandria in space group P4/nmm, lies 49 meV per atom below the crystal."]}, "run_times": {"this_property": ["r²SCAN+rVV10 single point with band energies, 3 runs (3 atoms, 726 k-points): from 11 s (bands at 126 k-points) to 14 s (bands at 330 k-points) on 4 vCPUs (Intel Xeon), summing to 38 s.", "BoltzTraP2, band interpolation and Boltzmann transport, 2 runs (3 atoms, 3 bands): 4 s (330 irreducible k-points) and 5 s (126 irreducible k-points) on 4 vCPUs (AMD EPYC).", "Together these used 3.1 vCPU-minutes."]}}